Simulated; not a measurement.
{"formula": "LaY2Rh", "space_group": "Pnma", "property": "relaxed structure and formation energy", "method": {"name": "r²SCAN", "program": "dft", "known_error": "On alloys and other crystals with few anions or none in our tests, it missed measured formation enthalpies by 0.05 eV per atom and volumes by 1.5% on average. Its competing phases and elements may have used any of our builds. Put on one zero, their energies agreed within 0.13 meV per atom in nine of ten, but about one magnetic run in fifty ended in another state."}, "notes": ["A learned potential took the relaxation's first steps, and DFT finished it. No distortion of lower symmetry was looked for, except any that an order of spins or orbitals brings, so the crystal may be unstable against one.", "The hull is built from a list of measured and predicted phases of these elements, in the same method. Most of those were relaxed by a learned potential and then loosely by DFT, which in a few left the potential's cell as it was.", "In our tests the cohesive energies of 22 transition metals missed by 0.4 eV per atom on average, and a compound carries its elements' errors in proportion.", "The states at the Fermi level are averaged over about 0.1 eV.", "The formation energy is relative to double hcp La, hcp Y (ferromagnetic in r²SCAN, unlike the real metal; the moments lower that metal by about 40 meV per Y atom) and fcc Rh.", "Our list of phases has no other structure of this formula, so none was compared."], "caution": "Some of these results are doubtful; see the notes after them.", "structure": {"cell": {"a": 7.213, "b": 9.745, "c": 6.555}, "sites": [["La", "4c", 0.0495, 0.25, 0.1349], ["Y", "8d", 0.1679, 0.067, 0.6725], ["Rh", "4c", 0.3736, 0.25, 0.9438]], "relaxed_in": "r²SCAN", "before_relaxation": {"source": "a calculated one from the Alexandria database", "space_group": "Pnma", "cell": {"a": 7.255, "b": 9.675, "c": 6.526}, "sites": [["La", "4c", 0.0426, 0.25, 0.1394], ["Y", "8d", 0.1735, 0.066, 0.6699], ["Rh", "4c", 0.3767, 0.25, 0.9418]]}}, "values": {"formation_energy_eV_per_atom": -0.506, "energy_above_hull_meV_per_atom": 0, "cohesive_energy_eV_per_atom": 4.91, "band_gap_eV": 0.0, "states_at_fermi_level_per_eV_per_atom": 0.86, "unenhanced_sommerfeld_coefficient_mJ_per_K2_per_mol_of_atoms": 2.03, "density_g_per_cm3": 6.05, "volume_Å3_per_atom": 28.8, "magnetic_order": "ferromagnetic", "kind_of_order_is_decided_in_this_method": true, "net_moment_μB_per_formula_unit": 0.42, "dimensions_of_bonding": 3, "is_polar": false, "nearest_neighbours_Å": {"La–Rh": 2.65, "Y–Rh": 2.88}, "neighbours": {"La": "2 Rh at 2.65 and 3.04 Å (143° apart), 8 Y at 3.62 to 3.85 Å and 2 La at 3.91 Å", "Y": "3 Rh (1 at 2.88, 1 at 2.92 and 1 at 3.45 Å, the nearest two 99° apart), 6 Y at 3.56 to 3.75 Å and 4 La at 3.62 to 3.85 Å", "Rh": "2 La at 2.65 and 3.04 Å and 6 Y (2 at 2.88, 2 at 2.92 and 2 at 3.45 Å)"}, "lowest_mixture_of_other_formulas": [{"formula": "Y5Rh2", "space_group": "C2/c", "share_of_atoms": 0.7, "formation_energy_eV_per_atom": -0.586, "structure_is_by_analogy": true}, {"formula": "La7Rh3", "space_group": "P6_3mc", "share_of_atoms": 0.167, "formation_energy_eV_per_atom": -0.572, "structure_is_from": "the Materials Project"}, {"formula": "La", "share_of_atoms": 0.133}], "energy_above_that_mixture_meV_per_atom": 0}, "notes_on_the_results": {"notes": ["The relaxed crystal is itself among the listed phases, one from Alexandria.", "DFT often gives a metal weak moments that the real one lacks, so this one's may not be real."]}, "run_times": {"relaxation_and_ground_state": ["The learned potential PET-MAD, first guess at the structure, which DFT may not use (16 atoms): 14 s on 4 vCPUs (AMD EPYC).", "r²SCAN single point, 2 runs (16 atoms): 20 s (96 k-points, light settings) and 66 s (24 k-points, spin-polarised) on 4 vCPUs (AMD EPYC).", "r²SCAN single point, 12 runs (16 atoms): from 15 s (200 k-points) to 88 s (96 k-points, spin-polarised, light settings) on 16 vCPUs (AMD EPYC), summing to 8.2 min.", "r²SCAN relaxation, 2 runs (16 atoms, 90 k-points): 21 s (5 steps) and 70 s (spin-polarised, 6 steps) on 16 vCPUs (AMD EPYC).", "r²SCAN single point with band energies (16 atoms, 200 k-points, bands at 116 k-points, spin-polarised): 1.7 min on 16 vCPUs (AMD EPYC).", "Together these used 3.1 vCPU-hours."]}}